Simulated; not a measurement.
{"series": "GaN with n Sr on cation sites and n Si on cation sites, in a cell of 48 formula units, stress-free", "what_changes": "the number n", "about": "These values are gathered from the members' own records, and the series may have further members that aren't given here. A pair of members is compared in the methods that have both. The methods disagree on it if two put it in opposite orders, each by more than any stated margin, and it's otherwise too close to tell if one is within that margin. Signs are counted likewise. A percentage is null where the mean size is within the margin. Agreement between methods doesn't show that they're right.", "quantities": [{"quantity": "the rock salt phase's energy over the wurtzite phase's, in meV per formula unit", "methods_and_checks": ["DFT, from structures that the learned potential PET-MAD proposed. Each semilocal functional has its own relaxations, and any other method is a single point on those of r²SCAN+rVV10. Rock salt's cations are always quasi-random. The nearest checks against measurements follow, for r²SCAN+rVV10. The dopant's share past which rock salt is lower than wurtzite, against where it first appears in films: 33% off on 4 values (mark 25%). This missed our marks. It's 49% against 35 to 40% in AlScN, 37% against 58% in ZnMgO, and 19% against 30% in AlCrN."], "members": [{"member": "n = 0 (Ga48N48)", "r²SCAN+rVV10": 891.3, "r²SCAN": 947.1, "PBEsol": 860.5, "LDA": 880.6, "HSE06": 955.1, "RPA@r²SCAN": 882.7}, {"member": "n = 2 (Ga44Sr2Si2N48)", "note": "Its own record lists a doubt. In PBEsol, the rock salt phase distorted past our own limit of 0.40 Å rms.", "r²SCAN+rVV10": 847.8, "r²SCAN": 900.1, "LDA": 816.4, "HSE06": 909.0}, {"member": "n = 4 (Ga40Sr4Si4N48)", "note": "No value, as the rock salt phase distorted past our own limit of 0.40 Å rms."}, {"member": "n = 8 (Ga32Sr8Si8N48)", "note": "No value, as the wurtzite phase had 1 of its 24 columns turn over."}, {"member": "n = 12 (Ga24Sr12Si12N48)", "note": "No value, as the rock salt phase distorted past our own limit of 0.40 Å rms."}], "agreement": {"margin": 2.0, "all methods": {"on_each_member's_sign": {"agree": 2, "disagree": 0}, "on_each_pair's_order": {"agree": 1, "disagree": 0}}, "r²SCAN against r²SCAN+rVV10": {"on_each_member's_sign": {"agree": 2, "disagree": 0}, "on_each_pair's_order": {"agree": 1, "disagree": 0}, "mean_difference": 54.1, "mean_absolute_difference_as_percent_of_the_mean_size": 6.2, "mean_absolute_difference_in_changes_between_members_as_percent_of_their_mean_size": 8.0}, "LDA against r²SCAN+rVV10": {"on_each_member's_sign": {"agree": 2, "disagree": 0}, "on_each_pair's_order": {"agree": 1, "disagree": 0}, "mean_difference": -21.0, "mean_absolute_difference_as_percent_of_the_mean_size": 2.4, "mean_absolute_difference_in_changes_between_members_as_percent_of_their_mean_size": 47.6}, "HSE06 against r²SCAN+rVV10": {"on_each_member's_sign": {"agree": 2, "disagree": 0}, "on_each_pair's_order": {"agree": 1, "disagree": 0}, "mean_difference": 62.5, "mean_absolute_difference_as_percent_of_the_mean_size": 7.2, "mean_absolute_difference_in_changes_between_members_as_percent_of_their_mean_size": 6.0}}}, {"quantity": "the wurtzite phase's gap, in eV", "methods_and_checks": ["DFT, from structures that the learned potential PET-MAD proposed. Each semilocal functional has its own relaxations, and any other method is a single point on those of r²SCAN+rVV10. The gap counts a defect's level. The nearest checks against measurements follow. The HSE06 gap, against AlScN, AlBN, AlYN and ZnMgO films: 12% off on 13 values (mark 10%); the changes are 39% off; 7 of 8 go the right way. This missed our marks."], "members": [{"member": "n = 0 (Ga48N48)", "r²SCAN+rVV10": 2.37, "r²SCAN": 2.36, "PBEsol": 1.89, "LDA": 2.13, "HSE06": 3.26, "G₀W₀@r²SCAN": 3.6}, {"member": "n = 2 (Ga44Sr2Si2N48)", "r²SCAN+rVV10": 2.01, "r²SCAN": 2.01, "PBEsol": 1.54, "LDA": 1.76, "HSE06": 2.96}, {"member": "n = 4 (Ga40Sr4Si4N48)", "r²SCAN+rVV10": 1.74, "r²SCAN": 1.73, "PBEsol": 1.29, "LDA": 1.49, "HSE06": 2.66}, {"member": "n = 8 (Ga32Sr8Si8N48)", "note": "No value, as the wurtzite phase had 1 of its 24 columns turn over."}, {"member": "n = 12 (Ga24Sr12Si12N48)", "r²SCAN+rVV10": 1.17, "r²SCAN": 1.17, "PBEsol": 0.81, "LDA": 0.95, "HSE06": 2.0}], "agreement": {"margin": 0.03, "all methods": {"on_each_member's_sign": {"agree": 4, "disagree": 0}, "on_each_pair's_order": {"agree": 6, "disagree": 0}}, "r²SCAN against r²SCAN+rVV10": {"on_each_member's_sign": {"agree": 4, "disagree": 0}, "on_each_pair's_order": {"agree": 6, "disagree": 0}, "mean_difference": -0.005, "mean_absolute_difference_as_percent_of_the_mean_size": 0.3, "mean_absolute_difference_in_changes_between_members_as_percent_of_their_mean_size": 1.0}, "PBEsol against r²SCAN+rVV10": {"on_each_member's_sign": {"agree": 4, "disagree": 0}, "on_each_pair's_order": {"agree": 6, "disagree": 0}, "mean_difference": -0.44, "mean_absolute_difference_as_percent_of_the_mean_size": 24.1, "mean_absolute_difference_in_changes_between_members_as_percent_of_their_mean_size": 9.8}, "LDA against r²SCAN+rVV10": {"on_each_member's_sign": {"agree": 4, "disagree": 0}, "on_each_pair's_order": {"agree": 6, "disagree": 0}, "mean_difference": -0.24, "mean_absolute_difference_as_percent_of_the_mean_size": 13.2, "mean_absolute_difference_in_changes_between_members_as_percent_of_their_mean_size": 2.6}, "HSE06 against r²SCAN+rVV10": {"on_each_member's_sign": {"agree": 4, "disagree": 0}, "on_each_pair's_order": {"agree": 6, "disagree": 0}, "mean_difference": 0.897, "mean_absolute_difference_as_percent_of_the_mean_size": 49.2, "mean_absolute_difference_in_changes_between_members_as_percent_of_their_mean_size": 10.1}}}, {"quantity": "the barrier to uniform reversal by the layered hexagonal structure, in meV per formula unit", "methods_and_checks": ["DFT, from structures that the learned potential PET-MAD proposed. Each semilocal functional has its own relaxations, and any other method is a single point on those of r²SCAN+rVV10. A barrier is its top over the starting state, so it leaves out the larger climb from any lower structure on the way. Barriers have no measured values. The nearest checks against measurements follow, for r²SCAN+rVV10. The steepest slope of a uniform reversal's energy against its polarisation, in stress-free cells, against alloy films' coercive fields: 4.0 times as large on 9 values (mark 50%). This missed our marks. In clamped AlScN it's 6 times. Films switch by nuclei and moving walls. That slope's relative changes, against those of coercive fields: the changes are 39% off; 12 of 14 go the right way. This met our marks."], "members": [{"member": "n = 0 (Ga48N48)", "r²SCAN+rVV10": 490.2, "r²SCAN": 495.4, "PBEsol": 468.1, "LDA": 487.0, "HSE06": 489.7, "RPA@r²SCAN": 488.3}, {"member": "n = 2 (Ga44Sr2Si2N48)", "r²SCAN+rVV10": 489.5, "r²SCAN": 495.4, "PBEsol": 458.5, "LDA": 475.7, "HSE06": 491.3}, {"member": "n = 4 (Ga40Sr4Si4N48)", "r²SCAN+rVV10": 459.3, "r²SCAN": 465.3, "PBEsol": 422.6, "LDA": 437.9, "HSE06": 462.3}, {"member": "n = 8 (Ga32Sr8Si8N48)", "note": "No value, as the wurtzite phase had 1 of its 24 columns turn over."}, {"member": "n = 12 (Ga24Sr12Si12N48)", "r²SCAN+rVV10": 362.6, "r²SCAN": 359.8, "PBEsol": 328.3, "LDA": 342.2, "HSE06": 361.0}], "agreement": {"margin": 2.0, "all methods": {"on_each_member's_sign": {"agree": 4, "disagree": 0}, "on_each_pair's_order": {"agree": 5, "disagree": 0, "too_close_to_tell": 1}}, "r²SCAN against r²SCAN+rVV10": {"on_each_member's_sign": {"agree": 4, "disagree": 0}, "on_each_pair's_order": {"agree": 5, "disagree": 0, "too_close_to_tell": 1}, "mean_difference": 3.57, "mean_absolute_difference_as_percent_of_the_mean_size": 1.1, "mean_absolute_difference_in_changes_between_members_as_percent_of_their_mean_size": 6.6}, "PBEsol against r²SCAN+rVV10": {"on_each_member's_sign": {"agree": 4, "disagree": 0}, "on_each_pair's_order": {"agree": 5, "disagree": 0, "too_close_to_tell": 1}, "mean_difference": -31.0, "mean_absolute_difference_as_percent_of_the_mean_size": 6.9, "mean_absolute_difference_in_changes_between_members_as_percent_of_their_mean_size": 11.4}, "LDA against r²SCAN+rVV10": {"on_each_member's_sign": {"agree": 4, "disagree": 0}, "on_each_pair's_order": {"agree": 5, "disagree": 0, "too_close_to_tell": 1}, "mean_difference": -14.7, "mean_absolute_difference_as_percent_of_the_mean_size": 3.3, "mean_absolute_difference_in_changes_between_members_as_percent_of_their_mean_size": 14.8}, "HSE06 against r²SCAN+rVV10": {"on_each_member's_sign": {"agree": 4, "disagree": 0}, "on_each_pair's_order": {"agree": 5, "disagree": 0, "too_close_to_tell": 1}, "mean_difference": 0.675, "mean_absolute_difference_as_percent_of_the_mean_size": 0.4, "mean_absolute_difference_in_changes_between_members_as_percent_of_their_mean_size": 3.9}}}, {"quantity": "the barrier on the lowest free path found, in meV per formula unit", "methods_and_checks": ["DFT, from structures that the learned potential PET-MAD proposed. Each semilocal functional has its own relaxations, and any other method is a single point on those of r²SCAN+rVV10. A barrier is its top over the starting state, so it leaves out the larger climb from any lower structure on the way. On a free path the rows of atoms needn't reverse in step, so its barrier depends on the cell's size. The main method is r²SCAN+rVV10. The other methods have only the saddle that is highest in the main one. Barriers have no measured values. The nearest checks against measurements follow, for r²SCAN+rVV10. The steepest slope of a uniform reversal's energy against its polarisation, in stress-free cells, against alloy films' coercive fields: 4.0 times as large on 9 values (mark 50%). This missed our marks. In clamped AlScN it's 6 times. Films switch by nuclei and moving walls. That slope's relative changes, against those of coercive fields: the changes are 39% off; 12 of 14 go the right way. This met our marks."], "members": [{"member": "n = 0 (Ga48N48)", "r²SCAN+rVV10": 126.2, "r²SCAN": 120.0, "PBEsol": 118.5, "LDA": 126.6, "HSE06": 116.4}, {"member": "n = 2 (Ga44Sr2Si2N48)", "r²SCAN+rVV10": 111.3, "r²SCAN": 105.0, "PBEsol": 104.0, "LDA": 111.6, "HSE06": 101.4}, {"member": "n = 4 (Ga40Sr4Si4N48)", "r²SCAN+rVV10": 92.1, "r²SCAN": 87.2, "PBEsol": 85.8, "LDA": 91.5, "HSE06": 84.1}, {"member": "n = 8 (Ga32Sr8Si8N48)", "note": "No value, as the wurtzite phase had 1 of its 24 columns turn over."}, {"member": "n = 12 (Ga24Sr12Si12N48)", "note": "Its own record lists a doubt. r²SCAN+rVV10 found no saddle near the free path's top, which was only relaxed across PET-MAD's path, and wasn't relaxed in other functionals. The free path's top lies at 3.71 eV a cell in PET-MAD and 1.17 in r²SCAN+rVV10, where an atom has moved 1.82 Å from the path. So the search is a poor guide here, and it wasn't tested that this saddle still joins the two states.", "r²SCAN+rVV10": 24.4, "HSE06": 17.9}], "agreement": {"margin": 2.0, "all methods": {"on_each_member's_sign": {"agree": 4, "disagree": 0}, "on_each_pair's_order": {"agree": 6, "disagree": 0}}, "HSE06 against r²SCAN+rVV10": {"on_each_member's_sign": {"agree": 4, "disagree": 0}, "on_each_pair's_order": {"agree": 6, "disagree": 0}, "mean_difference": -8.55, "mean_absolute_difference_as_percent_of_the_mean_size": 9.7, "mean_absolute_difference_in_changes_between_members_as_percent_of_their_mean_size": 3.7}, "r²SCAN against r²SCAN+rVV10": {"on_each_member's_sign": {"agree": 3, "disagree": 0}, "on_each_pair's_order": {"agree": 3, "disagree": 0}, "mean_difference": -5.8, "mean_absolute_difference_as_percent_of_the_mean_size": 5.3, "mean_absolute_difference_in_changes_between_members_as_percent_of_their_mean_size": 4.1}, "PBEsol against r²SCAN+rVV10": {"on_each_member's_sign": {"agree": 3, "disagree": 0}, "on_each_pair's_order": {"agree": 3, "disagree": 0}, "mean_difference": -7.1, "mean_absolute_difference_as_percent_of_the_mean_size": 6.5, "mean_absolute_difference_in_changes_between_members_as_percent_of_their_mean_size": 4.1}, "LDA against r²SCAN+rVV10": {"on_each_member's_sign": {"agree": 3, "disagree": 0}, "on_each_pair's_order": {"agree": 3, "disagree": 0}, "mean_difference": 0.0333, "mean_absolute_difference_as_percent_of_the_mean_size": 0.4, "mean_absolute_difference_in_changes_between_members_as_percent_of_their_mean_size": 2.9}}}, {"quantity": "the polarisation that reverses by the layered hexagonal structure, in μC/cm²", "methods_and_checks": ["DFT, from structures that the learned potential PET-MAD proposed. Each semilocal functional has its own relaxations, and any other method is a single point on those of r²SCAN+rVV10. The nearest checks against measurements follow, for r²SCAN+rVV10. The polarisation, against the remanent one of AlScN, AlBN, AlYN, AlGdN, GaScN and ZnMgO films: 7% off on 15 values (mark 10%); the changes are 37% off; 6 of 6 go the right way. This met our marks."], "members": [{"member": "n = 0 (Ga48N48)", "r²SCAN+rVV10": 134.2, "r²SCAN": 133.5, "PBEsol": 133.7, "LDA": 136.6}, {"member": "n = 2 (Ga44Sr2Si2N48)", "r²SCAN+rVV10": 132.6, "r²SCAN": 131.9, "PBEsol": 132.1, "LDA": 134.9}, {"member": "n = 4 (Ga40Sr4Si4N48)", "r²SCAN+rVV10": 131.2, "r²SCAN": 130.5, "PBEsol": 130.7, "LDA": 133.3}, {"member": "n = 8 (Ga32Sr8Si8N48)", "note": "No value, as the wurtzite phase had 1 of its 24 columns turn over."}, {"member": "n = 12 (Ga24Sr12Si12N48)", "r²SCAN+rVV10": 120.0, "r²SCAN": 119.3, "PBEsol": 119.2, "LDA": 121.4}], "agreement": {"margin": 0.3, "all methods": {"on_each_member's_sign": {"agree": 4, "disagree": 0}, "on_each_pair's_order": {"agree": 6, "disagree": 0}}, "r²SCAN against r²SCAN+rVV10": {"on_each_member's_sign": {"agree": 4, "disagree": 0}, "on_each_pair's_order": {"agree": 6, "disagree": 0}, "mean_difference": -0.7, "mean_absolute_difference_as_percent_of_the_mean_size": 0.5, "mean_absolute_difference_in_changes_between_members_as_percent_of_their_mean_size": 0.0}, "PBEsol against r²SCAN+rVV10": {"on_each_member's_sign": {"agree": 4, "disagree": 0}, "on_each_pair's_order": {"agree": 6, "disagree": 0}, "mean_difference": -0.575, "mean_absolute_difference_as_percent_of_the_mean_size": 0.4, "mean_absolute_difference_in_changes_between_members_as_percent_of_their_mean_size": 2.0}, "LDA against r²SCAN+rVV10": {"on_each_member's_sign": {"agree": 4, "disagree": 0}, "on_each_pair's_order": {"agree": 6, "disagree": 0}, "mean_difference": 2.05, "mean_absolute_difference_as_percent_of_the_mean_size": 1.6, "mean_absolute_difference_in_changes_between_members_as_percent_of_their_mean_size": 7.3}}}]}